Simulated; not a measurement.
{"formula": "BaCaZnAs2", "space_group": "Cmc2_1", "property": "piezoelectric response", "method": {"name": "r²SCAN+rVV10, from the Berry phases and stresses of strained cells, the Born charges and the vibrations at Γ, at 0 K, with the response to a field in r²SCAN", "program": "dft", "known_error": "In our tests of r²SCAN on three crystals like wurtzite, d₃₃ was 2 to 20% from the measured one, and a soft crystal's coefficients, or those whose electrons' and atoms' parts largely cancel, can be much further off."}, "notes": ["The coefficients are the independent ones of one domain, in Voigt's notation, with x along a and y in the plane of a and b. e is for a held strain, and d for a free crystal. Both change sign in the inverted crystal."], "caution": "The crystal's structure or ground state is in some doubt; see the notes after the results.", "structure": {"cell": {"a": 4.327, "b": 17.239, "c": 7.05}, "sites": [["Ba", "4a", 0, 0.2016, 0], ["Ca", "4a", 0, 0.023, 0.2969], ["Zn", "4a", 0, 0.4111, 0.1373], ["As", "4a", 0, 0.1578, 0.5457], ["As", "4a", 0, 0.4442, 0.5086]], "relaxed_in": "r²SCAN+rVV10", "starting_structure": "a guess, made by putting other elements into another crystal's structure, and relaxing or resizing it with learned potentials"}, "values": {"largest_longitudinal_e_C_per_m2": 1.02, "largest_longitudinal_d_pC_per_N": 22.5, "largest_shear_d_pC_per_N": 30.8, "size_of_hydrostatic_d_pC_per_N": 6.5, "largest_longitudinal_g_mV_m_per_N": 118, "largest_thickness_coupling_k2_percent": 9.0, "largest_shear_thickness_coupling_k2_percent": 12.9, "largest_clamped_film_e31f_C_per_m2": 1.15, "largest_harvesting_figure_GPa": 7.6, "e_C_per_m2": {"e15": 0.18, "e24": 0.34, "e31": 0.24, "e32": 0.68, "e33": -1.02}, "d_pC_per_N": {"d15": 5.1, "d24": 14.3, "d31": 2.6, "d32": 13.5, "d33": -22.5}, "elastic_constants_GPa": {"C11": 110, "C12": 39.8, "C13": 25.5, "C22": 93.4, "C23": 30.4, "C33": 66.5, "C44": 24.0, "C55": 34.8, "C66": 47.3}}, "ground_state": {"method": "r²SCAN+rVV10", "program": "dft", "energy_above_hull_meV_per_atom": 0, "magnetic_order": "none"}, "notes_on_the_results": {"notes": ["The longitudinal e is largest in size along c, at −1.02 C/m². Of that, −0.21 comes from the electrons with the atoms held, and −0.81 from the atoms' shifts.", "A plate's most nearly longitudinal thickness vibration has a coupling k² of up to 9.0%, with the plate's normal along c. Along it, the static permittivity with the cell held is 17.9, and the stiffness against stretching is 67 GPa. A shear thickness vibration's k² is up to 12.9%, with the normal along (x, y, z) = (0.00, 0.52, 0.85). Its motion is along (x, y, z) = (0.00, 0.81, −0.59), with an e of 0.76 C/m² in size and a stiffness at zero field of 24.0 GPa. The static permittivity along that normal is 18.1.", "In a film that its substrate holds in the plane, the transverse coefficient e₃₁,f, which is the charge on its faces for a stretch in the plane, is up to 1.15 C/m² in size, with the film's normal along c. With that normal, e₃₁,f is +1.15 C/m² for a stretch along (x, y, z) = (0.00, 1.00, 0.00), against +0.64 for one across that. Of the +1.15, +0.17 comes from the electrons with the atoms held, and +0.98 from the atoms' shifts. The harvesting figure e₃₁,f²/ε is up to 7.6 GPa, with the normal along c, where the film's relative permittivity is 19.7.", "In size, the largest longitudinal d is 22.5 pC/N, along c. The largest voltage coefficient g of a plate with electrodes on its faces, which is d over the free crystal's permittivity, both along its normal, is 118 mV m/N, along c. The largest shear coefficient of any cut is 30.8 pC/N in size, with the field along (x, y, z) = (0.00, 0.53, 0.85), and the shear in a plane that contains the field. The hydrostatic coefficient, which is the polarisation that an equal pressure on all sides gives, is 6.5 pC/N in size. For a field along the polar axis, in whichever sense gives the larger result, the least of the three principal strain coefficients is −13.5 pC/N.", "The remaining notes are on the crystal's structure and ground state.", "At its size, the gap in r²SCAN+rVV10 is typically 20 to 40% too narrow, by our tests, and can be under half the real one."]}, "run_times": {"this_property": ["r²SCAN+rVV10 finite-difference Γ-point phonons with their ground state (10 atoms, 120 k-points): 1.7 min on 16 vCPUs (AMD EPYC).", "r²SCAN DFPT permittivity and Born charges with their ground state (10 atoms, 120 k-points, further k-points of its own for the field's response): 68 s on 16 vCPUs (AMD EPYC).", "r²SCAN+rVV10 single point with Berry-phase polarisation, 7 runs (10 atoms, 847 k-points): 20 to 51 s each on 16 vCPUs, summing to 4.0 min.", "Together these used 1.8 vCPU-hours."]}}